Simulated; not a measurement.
{"formula": "LiSr2ReO6", "space_group": "I4/m", "property": "Seebeck coefficient against doping and temperature", "of": {"carriers": "electrons"}, "method": {"name": "Boltzmann equation at a constant relaxation time, on HSE06's bands with spin–orbit coupling, as our own script fitted them to its levels and r²SCAN's", "program": "The DFT code and BoltzTraP2 26.3.1", "known_error": "In our only tests with gaps over 1 eV in r²SCAN, on three oxides and TiCoSb, whose gaps reach 2.2 eV, it fell short of all 14 measured coefficients, typically by a third."}, "notes": ["BoltzTraP2 interpolated the bands from 211 k-points that symmetry leaves distinct, and misses further points near the edges by about 1 meV.", "Each mass is that of one parabolic band with as many electrons and the same conductivity or Seebeck coefficient.", "The values without an axis are for grains of all orientations side by side.", "While one sign of carrier conducts, the coefficient depends on how the relaxation time changes with energy, and not on its length. The second set of values has scattering in proportion to the density of states, which in doped crystals missed measurements by more, nearly always falling short, and sometimes had the wrong sign.", "Doping only moves the Fermi level in the static crystal's bands, which is crude at 10²¹ per cm³. Phonon drag and polarons are left out, and whether the crystal can be so doped or so heated isn't calculated.", "The remaining notes are on the crystal's structure and ground state.", "The gap in r²SCAN is typically 20 to 30% too narrow, by our tests."], "caution": "Some of these results are doubtful; see the notes after them.", "values": {"net_doping_per_cm3": [1e+18, 1e+19, 1e+20, 1e+21], "seebeck_coefficient_microvolt_per_K": {"300 K": [-600, -403, -215, -82], "600 K": [-707, -509, -314, -142], "900 K": [-762, -564, -367, -179]}, "seebeck_coefficient_with_scattering_by_density_of_states_microvolt_per_K": {"300 K": [-536, -339, -154, -29], "600 K": [-630, -432, -237, -69], "900 K": [-688, -489, -293, -108]}, "seebeck_coefficient_by_axis_microvolt_per_K": {"a": {"300 K": [-603, -406, -218, -86], "600 K": [-713, -515, -320, -147], "900 K": [-768, -570, -373, -185]}, "c": {"300 K": [-597, -400, -211, -76], "600 K": [-699, -501, -306, -134], "900 K": [-754, -555, -358, -171]}}, "conductivity_over_relaxation_time_1e18_per_ohm_m_s": {"300 K": [0.023, 0.23, 2.3, 20], "600 K": [0.02, 0.2, 2.0, 17], "900 K": [0.016, 0.16, 1.5, 14]}, "conductivity_over_relaxation_time_by_axis_1e18_per_ohm_m_s": {"a": {"300 K": [0.019, 0.19, 1.8, 17], "600 K": [0.017, 0.17, 1.6, 15], "900 K": [0.013, 0.13, 1.3, 12]}, "c": {"300 K": [0.032, 0.32, 3.2, 26], "600 K": [0.026, 0.26, 2.6, 22], "900 K": [0.02, 0.2, 2.0, 17]}}, "fermi_level_above_the_conduction_band_bottom_eV": {"300 K": [-0.11, -0.05, 0.01, 0.13], "600 K": [-0.29, -0.17, -0.05, 0.1], "900 K": [-0.5, -0.33, -0.14, 0.06]}, "conductivity_mass_in_electron_masses": {"300 K": [1.2, 1.2, 1.2, 1.4], "600 K": [1.4, 1.4, 1.4, 1.7], "900 K": [1.8, 1.8, 1.8, 2.1]}, "seebeck_mass_in_electron_masses": {"300 K": [2.3, 2.3, 2.3, 2.9], "600 K": [2.6, 2.6, 2.6, 2.8], "900 K": [2.7, 2.7, 2.7, 2.7]}, "highest_power_factor_over_relaxation_time_1e10_W_per_m_K2_s": {"300 K": 14, "600 K": 34, "900 K": 44}, "doping_at_that_power_factor_per_cm3": {"300 K": 7e+20, "600 K": 9e+20, "900 K": 1e+21}, "seebeck_coefficient_at_that_power_factor_microvolt_per_K": {"300 K": -100, "600 K": -152, "900 K": -179}, "gap_of_these_bands_eV": 3.27}, "structure": {"cell": {"a": 5.527, "c": 7.969}, "sites": [["Li", "2a", 0, 0, 0], ["Sr", "4d", 0, 0.5, 0.25], ["Re", "2b", 0, 0, 0.5], ["O", "4e", 0, 0, 0.2643], ["O", "8h", 0.2245, 0.3033, 0]], "relaxed_in": "r²SCAN", "starting_structure": "a calculated one from the Materials Project"}, "ground_state": {"method": "r²SCAN", "program": "dft", "energy_above_hull_meV_per_atom": 0, "magnetic_order": "none"}, "notes_on_the_results": {"notes": ["The bands are r²SCAN's, corrected by a fit to HSE06's own levels at 45 k-points. Near the edges the fit misses a point that is left out of it by about 3 meV, on average.", "The bands have a gap of 3.27 eV, against a gap of 2.31 eV in r²SCAN with spin–orbit coupling.", "Within 0.3 eV of their bottom, the conduction bands have minima at the zone-boundary point k = (0.5, 0.5, 0) (2 valleys), at the zone-boundary point k = (0, 0, 1) (one valley, 0.09 eV higher) and at Γ (one valley, 0.29 eV higher). Here k is in the reciprocal axes of the conventional cell. Valleys with a barrier of under 15 meV between them count as one.", "The highest power factor is sought among the dopings of 10¹⁷ to 10²¹ per cm³ that give the coefficient the carriers' own sign, and leave the Fermi level within 0.5 eV of the gap. At 900 K it is still rising at one of those limits."]}, "run_times": {"this_property": ["r²SCAN+SOC single point with band energies, 3 runs (10 atoms, 4×4×4 k-mesh): from 7 s (bands at 21 k-points) to 19 s (bands at 177 k-points) on 16 vCPUs (AMD EPYC), summing to 36 s.", "r²SCAN+SOC single point with band energies, 2 runs (10 atoms, 4×4×4 k-mesh): 13 s (bands at 5 k-points) and 14 s (bands at 14 k-points) on 4 vCPUs (AMD EPYC).", "Gaussian-process model of a hybrid's correction to the bands, 3 runs: 1 to 2 s each on 4 vCPUs (AMD EPYC), summing to 5 s.", "HSE06+SOC single point with band energies, 2 runs (10 atoms, 4×4×4 k-mesh, light settings): 60 s (bands at 18 k-points) and 66 s (bands at 13 k-points) on 16 vCPUs (AMD EPYC).", "BoltzTraP2, band interpolation and Boltzmann transport (10 atoms, 11 bands, 211 irreducible k-points): 10 s on 4 vCPUs (AMD EPYC).", "BoltzTraP2, band interpolation and search for valleys (10 atoms, 11 bands, 211 irreducible k-points): 4 s on 4 vCPUs (AMD EPYC).", "Together these used 46 vCPU-minutes."]}}